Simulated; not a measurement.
{"formula": "Y3MoO6", "space_group": "R-3", "property": "vacancy", "of": {"defect": "Y vacancy", "charge": 0}, "method": {"name": "r²SCAN+U (U = 2.7 eV on Mo) supercell, relaxed in a fixed cell", "program": "dft", "known_error": ""}, "notes": ["It is in an antiferromagnetic supercell of 80 atoms that repeats every 9.5 Å.", "In the compound the chemical potential of Y is at most its element's, and wherever it is lower, the vacancy costs less by as much.", "Only the neutral defect was calculated, though in a crystal with a gap a charged one may cost less.", "The remaining notes are on the crystal's structure and ground state.", "The gap in r²SCAN+U may be too narrow, but a U on Mo or W can also open a gap in a crystal that is really a metal.", "r²SCAN+U can choose the wrong magnetic order, or give one to a crystal that really has none."], "structure": {"cell": {"a": 9.478, "c": 10.968}, "sites": [["Y", "18f", 0.041, 0.2665, 0.2057], ["Mo", "3a", 0, 0, 0], ["Mo", "3b", 0, 0, 0.5], ["O", "18f", 0.0266, 0.2121, 0.4039], ["O", "18f", 0.0279, 0.1859, 0.8767]], "relaxed_in": "r²SCAN+U (U = 2.7 eV on Mo)", "starting_structure": "a calculated one from the Alexandria database"}, "values": {"formation_energy_with_its_atom_put_in_its_element_eV": 7.54, "element_as": "hcp Y (space group P6_3/mmc, ferromagnetic in r²SCAN, unlike the real metal; the moments lower that metal by about 40 meV per Y atom)", "change_of_net_moment_muB": 1.0}, "ground_state": {"method": "r²SCAN+U", "program": "dft", "energy_above_hull_meV_per_atom": 0, "magnetic_order": "antiferromagnetic"}, "notes_on_the_results": {"notes": ["A magnetic order or a slight distortion makes its Y atoms unlike, and this is the cheapest that was calculated.", "Relaxing moves the nearest atoms: 6 O by 0.18 to 0.45 Å outwards.", "The crystal's gap in r²SCAN+U is 3.35 eV, and the vacancy leaves 3.0 empty states in it, about 1.9 eV above the valence band, and 3.0 empty states in it, about 2.9 eV above the valence band.", "If Y's charge in the crystal is +3, as was assumed, its vacancy leaves three holes. A U can hold them on single atoms, so relaxations were started with them on chosen atoms, and with none chosen. In the lowest, they go mainly to 1 Mo at 3.3 Å, 1 Mo at 3.4 Å and 1 Mo at 4.1 Å from the empty site. The moment within those atoms' spheres is 1.0 to 1.1 μB, against 1.7 to 1.8 in the crystal. Of the four starts, three ended in that state. The start on 1 Mo at 3.3 Å, 1 Mo at 3.4 Å and 1 Mo at 4.0 Å ended with them on 1 Mo at 3.3 Å, 1 Mo at 3.4 Å and 1 Mo at 4.0 Å, 0.13 eV higher. No start put a lone hole on a single anion. Other placements may be lower.", "A learned potential (PET-OMat) gave DFT its first guesses, and found no other low minimum by pushing the atoms around this vacancy. Four further starting structures for DFT, on one of the sites, had a new bond between two of the vacancy's anions, or one anion moved into the empty site. Those gave no clearly lower form. Also relaxed: another Y, at the same energy (its largest move is O's 0.49 Å); a third Y, at the same energy (its largest move is O's 0.49 Å); a fourth Y, at the same energy (its largest move is O's 0.49 Å); a further Y, at the same energy; a further Y, at the same energy; Y from a starting structure with an anion in the empty site, 0.31 eV higher; Y from a starting structure with bonded anions, 5.32 eV higher."]}, "run_times": {"this_property": ["The learned potential PET-OMat, relaxations of a supercell with a vacancy (79 atoms, 6 defect positions): 2.8 min on 16 vCPUs (AMD EPYC).", "r²SCAN+U relaxation in a fixed cell, 37 runs (4 k-points, spin-polarised): from 50 s (80 atoms, 5 steps) to 6.7 min (79 atoms, 22 steps) on 16 vCPUs (AMD EPYC), summing to 1.9 h.", "r²SCAN+U single point, 8 runs (spin-polarised): from 19 s (40 atoms, 2×2×2 k-mesh) to 2.0 min (79 atoms, 18 k-points) on 16 vCPUs (AMD EPYC), summing to 11 min.", "Together these used 34 vCPU-hours.", "Its runs, timed or not, include those on the perfect crystal, but not any shared ones behind its element's energy."]}}